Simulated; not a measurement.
{"material": "amorphous SiO₂/largely crystalline HfO₂ with an oxide layer of 50% Mo and 50% Yb", "family": "dipole layers between amorphous silica and largely crystalline hafnia", "design": {"dopant": "Yb", "codopant": "Mo", "share": 50}, "added_cations_1e14_per_cm2": {"Mo": 3.63, "Yb": 3.63}, "method": "Learned potentials made this structure. NEP89 quenched the two films, and PET-MAD relaxed them, and then, with every mass set to 25 u, melted the middle of the stack at 5000 K, held it at 3200 K for 4.5 ps, cooled it to 1400 K in 9 ps and then to 100 K, and relaxed it. r²SCAN in VASP at 420 eV (PAW, Γ point, dipole correction) then relaxed it for up to 12 steps, towards 0.12 eV/Å. Atoms tagged 0 stayed where the potentials put them, and those tagged 2 moved as one body. A threshold shift is the vacuum step of a blank, which is the same stack with a layer of HfO₂, less this stack's. The learned potential is poor for open 4f shells, so it melted Lu in place of Yb, and only the DFT relaxation tells the two apart. There Yb is trivalent, with its 4f electrons held in the core, so their levels are left out of the gap. Our DFT code has no PAW file of Eu, Gd or Yb with 4f in the core, so VASP calculated these cells. The undoped ones are our DFT code's.", "check_against_measurements": "This method missed its check: for six elements, differences between mean shifts were 0.32 V off, where 0.25 was allowed and predicting no change gives 0.44. That supports a large change's direction, and not its size. The other quantities are unchecked. No measured shift was compared for Mo. No measured shift was compared for Yb.", "limits": "There is no silicon channel, gate metal or fixed charge, and the layer was put at the interface by hand. The potentials have no explicit long-range electrostatics. PET-MAD's energies favour large dipoles more than r²SCAN's do, so it probably exaggerates differences between layers. The slab's free faces can set its gap. The melt's height is fixed by an assumed volume for each oxide, which the added thickness mostly repeats.", "note": "This is one small glass. Its step scatters from glass to glass by 0.6 to 1.2 V, depending on the layer, so only the mean of many is a prediction. A state's shares are of its weight inside VASP's PAW spheres, and another division would give other shares.", "zero_of_the_shifts": "The blank only adds HfO₂ to HfO₂, which should shift nothing, yet its vacuum step lies 0.26 ± 0.05 V from that of the stack with no layer, for an unknown cause. So the zero of these shifts is unsure by about that much, and those from the blank were mostly more negative than the measured ones. This layer's mean shift is negative from the blank and positive from the stack with no layer, so the calculation doesn't show which way it moves a threshold.", "threshold_shift_of_all_cells_V": {"mean": -0.118, "standard_error": 0.078, "cells": 128, "mean_from_the_stack_with_no_layer": 0.147}, "r2SCAN": {"vacuum_step_hafnia_less_silica_eV": -1.499, "slab_gap_eV": 2.398, "highest_filled_state_shares": {"Si": 0.0, "O": 0.94, "Hf": 0.06, "Yb": 0.0, "Mo": 0.0}, "lowest_empty_state_shares": {"Si": 0.0, "O": 0.21, "Hf": 0.07, "Yb": 0.0, "Mo": 0.71}, "threshold_shift_V": -0.903, "largest_force_left_eV_per_angstrom": 0.055, "dopants": {"Mo": {"effective_coordination_number": 4.27, "oxygen_bond_angstrom": 1.814, "share_of_its_oxygens_on_Si": 0.11, "share_of_its_oxygens_on_Hf": 0.68}, "Yb": {"effective_coordination_number": 4.53, "oxygen_bond_angstrom": 2.161, "share_of_its_oxygens_on_Si": 0.29, "share_of_its_oxygens_on_Hf": 0.65}}, "Si_O_Si_bridges": 45, "oxygens_on_one_Si": 6, "O_O_bonds": 0}, "structure_from_the_learned_potentials": {"cell_angstrom": [10.5, 10.5, 30.0], "elements": "Si O O O O O Si Si Si O O Si O O O O Si O Si O O Si Si O O O Si O O Si O O Si Si O Si O Si O O Si Si Si O O O O O Si O O O O O O O O O Si O O O Si O Si O Si O O O Si O Hf Hf Hf O O O O O O O O O O O O Hf Hf Hf O O Hf Hf Hf O Hf Hf O Hf Hf O O O O O Hf O O O Hf Hf O Hf O O O Hf O Hf O O O O O O O O Hf O O O O O O Hf Hf Hf O Hf O O O O O Yb Mo O O Yb O O Yb O O Yb O O O Mo O O O O Mo O O O Mo O", "tags": "11100010111010010101100000010100011110001100100101010010101101101001010122221122211221111112112221212121112211112111221221111222221221212221112211111111111111111111111111", "positions_angstrom": [[9.903, 6.351, 10.632], [9.164, 5.16, 9.819], [4.803, 9.762, 10.18], [1.648, 9.165, 5.643], [3.771, 7.743, 5.265], [7.476, 1.032, 5.906], [3.13, 1.46, 12.528], [8.667, 5.42, 8.32], [6.502, 7.538, 13.0], [1.649, 0.745, 12.283], [5.659, 4.002, 10.886], [5.131, 8.196, 6.052], [9.998, 9.476, 11.866], [7.151, 5.95, 8.2], [3.136, 3.356, 7.209], [5.782, 6.562, 11.89], [9.757, 3.975, 6.297], [9.546, 6.016, 12.154], [4.71, 3.02, 7.181], [3.799, 2.078, 11.13], [1.934, 4.152, 9.544], [0.182, 9.459, 6.259], [2.316, 7.725, 5.962], [6.136, 0.165, 7.929], [9.752, 8.157, 5.922], [8.655, 4.036, 7.486], [6.038, 0.501, 6.369], [1.993, 9.554, 10.426], [9.465, 2.635, 5.492], [1.92, 5.032, 10.935], [4.958, 1.707, 6.243], [1.26, 6.576, 5.542], [10.224, 6.617, 6.107], [3.484, 8.938, 10.722], [4.153, 0.332, 13.111], [5.157, 2.556, 10.325], [4.159, 2.299, 19.083], [5.891, 5.716, 7.211], [1.317, 1.88, 8.51], [0.708, 3.971, 7.014], [6.2, 10.462, 9.588], [5.0, 5.125, 11.841], [0.189, 0.71, 8.669], [9.818, 6.382, 7.679], [7.706, 8.352, 12.321], [0.458, 9.828, 7.835], [9.933, 0.17, 5.544], [6.257, 1.37, 10.408], [9.016, 1.282, 6.26], [1.269, 4.572, 12.417], [6.062, 6.858, 6.037], [10.422, 0.65, 10.22], [9.345, 1.273, 7.88], [4.539, 5.926, 8.102], [3.577, 7.543, 9.925], [2.402, 7.455, 7.572], [9.22, 7.735, 10.175], [9.585, 5.311, 5.369], [0.803, 10.306, 11.282], [3.437, 5.32, 11.424], [4.741, 8.423, 7.623], [3.431, 8.539, 12.289], [8.612, 8.918, 11.11], [5.104, 2.772, 8.725], [4.041, 9.295, 13.605], [5.697, 9.625, 5.546], [1.774, 3.389, 8.079], [1.019, 6.328, 10.511], [5.662, 4.224, 6.611], [5.021, 4.53, 13.342], [3.788, 7.325, 8.379], [7.582, 9.72, 10.104], [4.364, 4.574, 24.295], [7.864, 9.826, 24.313], [6.113, 1.91, 23.198], [7.864, 0.794, 22.92], [2.584, 7.509, 20.921], [0.868, 10.435, 18.496], [6.115, 8.532, 24.682], [4.365, 3.321, 22.71], [7.867, 8.576, 22.727], [4.064, 6.1, 15.172], [2.389, 10.066, 20.818], [6.111, 5.721, 24.727], [6.11, 0.475, 24.734], [6.992, 1.624, 16.355], [0.639, 7.659, 19.037], [2.633, 6.296, 19.271], [0.633, 8.88, 20.686], [4.087, 8.928, 20.446], [3.755, 9.878, 18.748], [4.364, 0.794, 22.913], [9.731, 1.124, 19.28], [9.592, 6.187, 19.445], [4.363, 9.828, 24.31], [0.863, 0.795, 22.913], [0.863, 4.575, 24.3], [5.821, 5.175, 15.095], [4.366, 8.573, 22.726], [2.558, 0.92, 19.252], [7.862, 4.574, 24.298], [6.137, 9.512, 20.156], [2.613, 0.478, 24.731], [2.51, 4.202, 16.831], [4.067, 4.822, 18.7], [8.906, 3.747, 13.579], [2.615, 7.164, 23.207], [9.61, 3.282, 24.673], [6.005, 4.864, 20.68], [7.573, 4.34, 15.958], [4.404, 3.552, 20.668], [0.948, 3.66, 20.659], [9.616, 8.534, 24.683], [7.766, 3.557, 20.628], [2.612, 7.272, 17.468], [7.913, 4.972, 19.019], [7.864, 6.049, 22.915], [9.613, 1.912, 23.202], [9.722, 10.18, 20.586], [9.615, 7.165, 23.208], [2.615, 5.722, 24.728], [2.564, 2.185, 21.03], [9.636, 4.702, 20.806], [9.648, 2.235, 21.008], [2.684, 4.772, 20.827], [2.615, 3.282, 24.665], [0.859, 3.322, 22.716], [9.615, 0.477, 24.735], [2.614, 1.911, 23.196], [7.863, 3.322, 22.713], [0.935, 5.069, 19.013], [9.613, 5.722, 24.728], [0.865, 6.047, 22.914], [9.588, 8.483, 16.513], [0.864, 8.572, 22.726], [6.015, 5.694, 18.772], [0.864, 9.829, 24.309], [6.114, 7.164, 23.206], [6.112, 3.28, 24.667], [0.442, 4.142, 17.123], [4.697, 7.23, 19.398], [7.997, 2.32, 19.004], [4.365, 6.047, 22.909], [2.614, 8.534, 24.68], [6.109, 6.39, 16.831], [8.397, 6.897, 16.18], [7.623, 2.948, 17.148], [3.086, 1.679, 17.083], [3.295, 9.055, 15.008], [4.31, 7.824, 16.407], [9.748, 7.357, 21.094], [9.674, 6.25, 14.634], [0.948, 8.716, 17.203], [2.918, 2.56, 13.626], [8.312, 10.347, 18.326], [2.826, 4.405, 14.364], [5.98, 3.671, 17.925], [0.753, 4.305, 15.054], [9.78, 5.71, 17.304], [3.948, 3.179, 17.336], [7.01, 6.606, 14.241], [7.772, 7.465, 18.802], [4.733, 3.442, 15.731], [0.905, 2.479, 18.952], [7.083, 9.163, 18.683], [6.08, 9.08, 17.272], [5.533, 8.615, 13.752], [6.109, 2.344, 21.111], [10.1, 4.928, 13.577], [9.509, 2.748, 17.04]]}, "structure_after_r2SCAN": {"cell_angstrom": [10.5, 10.5, 30.0], "elements": "Si O O O O O Si Si Si O O Si O O O O Si O Si O O Si Si O O O Si O O Si O O Si Si O Si O Si O O Si Si Si O O O O O Si O O O O O O O O O Si O O O Si O Si O Si O O O Si O Hf Hf Hf O O O O O O O O O O O O Hf Hf Hf O O Hf Hf Hf O Hf Hf O Hf Hf O O O O O Hf O O O Hf Hf O Hf O O O Hf O Hf O O O O O O O O Hf O O O O O O Hf Hf Hf O Hf O O O O O Yb Mo O O Yb O O Yb O O Yb O O O Mo O O O O Mo O O O Mo O", "tags": "11100010111010010101100000010100011110001100100101010010101101101001010122221122211221111112112221212121112211112111221221111222221221212221112211111111111111111111111111", "positions_angstrom": [[10.0, 6.374, 10.597], [9.188, 5.205, 9.818], [4.887, 9.769, 10.207], [1.648, 9.165, 5.643], [3.771, 7.743, 5.265], [7.476, 1.032, 5.906], [3.234, 1.488, 12.546], [8.667, 5.42, 8.32], [6.61, 7.552, 12.961], [1.731, 0.819, 12.28], [5.811, 4.008, 10.863], [5.131, 8.196, 6.052], [10.088, 9.52, 11.9], [7.151, 5.95, 8.2], [3.136, 3.356, 7.209], [5.905, 6.6, 11.821], [9.757, 3.975, 6.297], [9.707, 6.028, 12.132], [4.71, 3.02, 7.181], [3.917, 2.117, 11.166], [1.972, 4.134, 9.534], [0.182, 9.459, 6.259], [2.316, 7.725, 5.962], [6.136, 0.165, 7.929], [9.752, 8.157, 5.922], [8.655, 4.036, 7.486], [6.038, 0.501, 6.369], [2.074, 9.623, 10.44], [9.465, 2.635, 5.492], [2.046, 5.058, 10.883], [4.958, 1.707, 6.243], [1.26, 6.576, 5.542], [10.224, 6.617, 6.107], [3.549, 8.967, 10.728], [4.234, 0.323, 13.105], [5.255, 2.574, 10.318], [4.358, 2.314, 19.011], [5.891, 5.716, 7.211], [1.317, 1.88, 8.51], [0.708, 3.971, 7.014], [6.27, 10.466, 9.582], [5.124, 5.159, 11.771], [0.189, 0.71, 8.669], [9.818, 6.382, 7.679], [7.794, 8.411, 12.312], [0.458, 9.828, 7.835], [9.933, 0.17, 5.544], [6.35, 1.386, 10.378], [9.016, 1.282, 6.26], [1.462, 4.62, 12.394], [6.062, 6.858, 6.037], [10.458, 0.655, 10.225], [9.345, 1.273, 7.88], [4.539, 5.926, 8.102], [3.604, 7.581, 9.92], [2.402, 7.455, 7.572], [9.346, 7.785, 10.187], [9.585, 5.311, 5.369], [0.877, 10.362, 11.299], [3.59, 5.338, 11.267], [4.741, 8.423, 7.623], [3.487, 8.54, 12.293], [8.713, 8.967, 11.106], [5.104, 2.772, 8.725], [4.12, 9.287, 13.602], [5.697, 9.625, 5.546], [1.774, 3.389, 8.079], [1.115, 6.329, 10.445], [5.662, 4.224, 6.611], [5.113, 4.614, 13.294], [3.788, 7.325, 8.379], [7.668, 9.732, 10.079], [4.552, 4.666, 24.176], [8.052, 9.919, 24.194], [6.302, 2.002, 23.079], [8.052, 0.887, 22.802], [2.769, 7.568, 20.809], [1.061, 10.45, 18.445], [6.304, 8.624, 24.563], [4.553, 3.413, 22.591], [8.056, 8.668, 22.608], [4.253, 6.106, 15.198], [2.612, 10.122, 20.73], [6.3, 5.814, 24.608], [6.299, 0.568, 24.615], [7.187, 1.602, 16.291], [0.838, 7.687, 18.931], [2.815, 6.323, 19.183], [0.845, 8.929, 20.563], [4.275, 8.962, 20.34], [3.919, 9.891, 18.638], [4.552, 0.886, 22.794], [9.92, 1.165, 19.211], [9.795, 6.235, 19.354], [4.552, 9.92, 24.191], [1.052, 0.887, 22.794], [1.052, 4.668, 24.181], [5.995, 5.18, 15.044], [4.555, 8.666, 22.607], [2.747, 0.947, 19.158], [8.051, 4.666, 24.179], [6.309, 9.522, 20.068], [2.802, 0.57, 24.612], [2.687, 4.195, 16.781], [4.256, 4.84, 18.611], [9.126, 3.69, 13.475], [2.804, 7.256, 23.088], [9.799, 3.374, 24.554], [6.178, 4.913, 20.575], [7.743, 4.326, 15.843], [4.59, 3.603, 20.564], [1.139, 3.711, 20.556], [9.805, 8.627, 24.564], [7.96, 3.62, 20.524], [2.805, 7.277, 17.395], [8.098, 5.025, 18.948], [8.053, 6.142, 22.796], [9.802, 2.005, 23.083], [9.948, 10.244, 20.525], [9.804, 7.257, 23.089], [2.804, 5.815, 24.609], [2.746, 2.245, 20.921], [9.841, 4.762, 20.702], [9.838, 2.305, 20.908], [2.872, 4.823, 20.732], [2.804, 3.375, 24.546], [1.048, 3.414, 22.597], [9.803, 0.57, 24.616], [2.802, 2.003, 23.077], [8.052, 3.414, 22.594], [1.134, 5.1, 18.925], [9.802, 5.815, 24.609], [1.054, 6.139, 22.795], [9.786, 8.486, 16.462], [1.053, 8.665, 22.607], [6.198, 5.716, 18.687], [1.052, 9.921, 24.19], [6.303, 7.257, 23.087], [6.301, 3.372, 24.548], [0.623, 4.132, 17.065], [4.873, 7.25, 19.289], [8.2, 2.369, 18.925], [4.554, 6.139, 22.79], [2.802, 8.627, 24.561], [6.32, 6.4, 16.755], [8.58, 6.912, 16.115], [7.816, 2.951, 17.057], [3.288, 1.674, 17.007], [3.394, 9.048, 15.02], [4.523, 7.852, 16.385], [9.952, 7.431, 20.979], [9.832, 6.214, 14.598], [1.166, 8.747, 17.095], [3.042, 2.567, 13.668], [8.513, 10.389, 18.278], [3.011, 4.418, 14.396], [6.178, 3.691, 17.848], [0.922, 4.302, 15.026], [9.957, 5.69, 17.226], [4.147, 3.184, 17.269], [7.16, 6.604, 14.169], [7.982, 7.497, 18.726], [4.919, 3.456, 15.652], [1.082, 2.511, 18.853], [7.291, 9.189, 18.609], [6.287, 9.112, 17.193], [5.604, 8.583, 13.74], [6.302, 2.42, 21.005], [10.282, 4.912, 13.522], [9.697, 2.738, 16.945]]}, "run_times": ["melt and quench of 2 cells with the learned potential PET-MAD, 64 runs (170 atoms): 2,215 to 4,688 s each on 4 vCPUs (AMD EPYC, Intel Xeon).", "r²SCAN relaxation in VASP, 128 runs (170 atoms): 1,305 to 7,396 s each on 16 vCPUs (AMD EPYC, Intel Xeon).", "HSE06 single point in VASP, 4 runs (170 atoms): 1,923 to 3,424 s each on 16 vCPUs (AMD EPYC, Intel Xeon)."]}